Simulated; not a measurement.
{"formula": "LiGaO2", "space_group": "Pna2_1", "property": "relaxed structure and ground state", "method": {"name": "r²SCAN", "program": "dft", "in_general": "The crystal is relaxed with density functional theory in a plane-wave PAW code, using r²SCAN, a meta-GGA functional, with spin. DFT starts from a learned potential's guess (PET-MAD or PET-OMat) where that lies near the starting structure, and from the starting structure too where the guess goes far. A few collinear magnetic orders are tried wherever a moment survives, and the relaxation keeps the starting symmetry unless such an order lowers it. All this is at 0 K, for perfectly ordered crystals, without zero-point energy, spin–orbit coupling, a Hubbard U or long-range dispersion forces."}, "structure": {"cell": {"a": 5.394, "b": 6.35, "c": 5.007}, "sites": [["Li", "4a", 0.0821, 0.1243, 0], ["Ga", "4a", 0.0828, 0.6261, -0.0042], ["O", "4a", 0.07, 0.6133, 0.6258], ["O", "4a", 0.0911, 0.1374, 0.6053]], "relaxed_in": "r²SCAN", "starting_structure": "a measured one from the Crystallography Open Database", "before_relaxation": {"space_group": "Pna2_1", "cell": {"a": 5.395, "b": 6.367, "c": 5.005}, "sites": [["Li", "4a", 0.082, 0.128, 0], ["Ga", "4a", 0.0823, 0.6263, 0.01], ["O", "4a", 0.0682, 0.6117, 0.6405], ["O", "4a", 0.0931, 0.1376, 0.6163]]}}, "values": {"volume_Å3_per_atom": 10.72, "density_g_per_cm3": 4.21, "formation_energy_eV_per_atom": -2.217, "cohesive_energy_eV_per_atom": 4.74, "band_gap_eV": 3.97, "least_direct_gap_eV": 3.97, "magnetic_order": "none"}, "measured": ["Measured at an unlisted temperature: a = 5.395 Å, b = 6.367 Å and c = 5.005 Å (Inorganic Materials (USSR) 37, 281, 2001; COD 1526802). The relaxed volume is 0.2% smaller. In the measured cell, the relaxed fractional coordinates put every atom within 0.06 Å of its measured place."], "notes_on_the_results": {"notes": ["Relaxed LiGaO₂: space group Pna2_1, 16 atoms in the primitive cell, 10.72 Å³ per atom, 4.21 g/cm³", "Neighbours: Li has 4 O (1 at 1.96 and 3 at 1.98 Å) [LiO₄ tetrahedron, angles 107 to 116°]. Ga has 4 O (1 at 1.84, 2 at 1.85 and 1 at 1.86 Å) [GaO₄ tetrahedron]. O1 has 2 Ga at 1.85 and 1.86 Å and 2 Li at 1.96 and 1.98 Å. O2 has 2 Ga at 1.84 and 1.85 Å and 2 Li at 1.98 Å. The shortest Li–Ga distance is 3.07 Å, Li–Li 3.09 Å and Ga–Ga 3.10 Å.", "Formation energy: −2.217 eV per atom, from bcc Li (space group Im-3m), α-Ga (space group Cmce) and O₂ molecules.", "Magnetism: no moments survive from a start with parallel spins.", "Band gap (r²SCAN): 3.97 eV, direct, at Γ."]}, "run_times": {"this_calculation": ["r²SCAN single point, 2 runs (16 atoms): 16 s (54 k-points, spin-polarised) and 19 s (240 k-points) on 4 vCPUs.", "r²SCAN relaxation (16 atoms, 54 k-points, 4 steps): 16 s on 4 vCPUs (AMD EPYC).", "r²SCAN single point with band energies (16 atoms, 54 k-points, bands at 93 k-points): 7 s on 16 vCPUs (AMD EPYC).", "r²SCAN single point with band energies (16 atoms, 54 k-points, bands at 4 k-points): 12 s on 4 vCPUs (Intel Xeon).", "Together these used 6.1 vCPU-minutes."]}}